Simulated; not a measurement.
{"formula": "SrZnF4", "space_group": "I4_1/a", "property": "spin–orbit splittings at the band edges", "method": {"name": "r²SCAN with spin–orbit coupling", "program": "dft", "known_error": "In our tests on 11 semiconductors with no atom heavier than tellurium, r²SCAN's split-off energies were typically 5% under the measured ones (in Carrier and Wei, arXiv:cond-mat/0403409), while its gaps are usually too narrow, and its spin splittings have had only one test against measurement (Sakano et al., arXiv:1205.3005)."}, "notes": ["The bands, and so the gap, were made self-consistent with spin–orbit coupling, with no atom moved.", "The crystal has an inversion, which with time reversal keeps every level twofold, so no band's spins are split.", "The remaining notes are on the crystal's structure and ground state.", "The gap of a halide in r²SCAN is typically 25 to 35% too narrow, by our tests."], "structure": {"origin_choice": 2, "cell": {"a": 5.444, "c": 11.636}, "sites": [["Sr", "4a", 0, 0.25, 0.125], ["Zn", "4b", 0, 0.25, 0.625], ["F", "16f", 0.1643, -0.0033, 0.7103]], "relaxed_in": "r²SCAN", "starting_structure": "a measured one from the Crystallography Open Database"}, "values": {"r²SCAN_gap_without_the_coupling_eV": 5.92, "r²SCAN_gap_with_the_coupling_eV": 5.91, "valence_top_at": "Γ", "conduction_bottom_at": "Γ", "valence_spin_splitting_meV": 0, "valence_spin_splitting_coefficient_α_eV_Å": 0, "conduction_spin_splitting_meV": 0, "conduction_spin_splitting_coefficient_α_eV_Å": 0}, "ground_state": {"method": "r²SCAN", "program": "dft", "energy_above_hull_meV_per_atom": 17, "magnetic_order": "none"}, "notes_on_the_results": {"notes": ["Without the coupling, neither edge is a threefold level that lies clear of the other bands, so no split-off energy is given."]}, "run_times": {"this_property": ["r²SCAN+SOC single point with band energies (12 atoms, 75 k-points, with a search for the band edges): 22 s on 16 vCPUs (AMD EPYC)."]}}